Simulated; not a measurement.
{"formula": "Nd2MgSnO6", "space_group": "P2_1/c", "property": "Raman spectrum", "method": {"name": "harmonic modes at Γ, from force constants, Born charges and Raman tensors by perturbation theory in r²SCAN, with Placzek's formula for a powder's areas at 532 nm and 300 K, off resonance", "program": "Our DFT code, with our own scripts for the modes, their symmetries and their areas", "known_error": "In our tests on 40 insulators, half of 110 measured Raman lines were met within 1.4%, and nine in ten within 7%; the line of largest area was the one that is measured strongest in 8 of 10 crystals (whose spectra we took from memory), and no efficiency was set against a measured one."}, "notes": ["Strongest means of largest area. Widths aren't calculated, and a narrow line may stand taller.", "Only a few kinds of bond are examined in naming a mode's motion, so it may also stretch others.", "Our tests of these vibrations against measurement had no crystal with a partly filled 4f shell in the core.", "The values leave out spin–orbit coupling.", "The remaining notes are on the crystal's structure and ground state.", "Nd is calculated as trivalent, with its 4f electrons held in the core, so their moment and levels are left out. Its PAW file is pslibrary's, regenerated with an added f projector that was set by agreement with VASP.", "The gap in r²SCAN is usually too narrow, but the 4f levels that are left out, above all Pr's and Tb's, can really lie inside a wide gap, and make the real one narrower still.", "The ground state's values with spin–orbit coupling are our DFT code's without it, plus the changes that VASP finds in r²SCAN, since our DFT code can't add it with our PAW files that hold 4f electrons in the core."], "structure": {"cell": {"a": 5.538, "b": 5.748, "c": 9.663, "beta": 124.67}, "sites": [["Nd", "4e", 0.2337, 0.056, 0.7494], ["Mg", "2a", 0, 0, 0], ["Sn", "2d", 0.5, 0, 0.5], ["O", "4e", 0.1494, 0.2003, 0.4471], ["O", "4e", 0.2464, 0.7045, 0.4453], ["O", "4e", 0.3533, 0.0347, 0.2514]], "relaxed_in": "r²SCAN", "starting_structure": "a calculated one from the Open Quantum Materials Database"}, "values": {"lines_allowed_by_symmetry": 24, "strongest_line_cm-1": 652, "strongest_line_percent_of_area": 23, "strongest_line_efficiency_1e-9_per_cm_per_sr": 87, "total_efficiency_1e-9_per_cm_per_sr": 370, "lines": [{"frequency_cm-1": 109, "symmetry": "Ag", "area_percent_of_strongest": 6, "kinetic_energy_and_motion": "Nd 95%"}, {"frequency_cm-1": 113, "symmetry": "Bg", "area_percent_of_strongest": 1, "kinetic_energy_and_motion": "Nd 97%"}, {"frequency_cm-1": 132, "symmetry": "Ag", "area_percent_of_strongest": 18, "kinetic_energy_and_motion": "Nd 94%"}, {"frequency_cm-1": 137, "symmetry": "Ag", "area_percent_of_strongest": 9, "kinetic_energy_and_motion": "Nd 83%, O 17%"}, {"frequency_cm-1": 145, "symmetry": "Bg", "area_percent_of_strongest": 4, "kinetic_energy_and_motion": "Nd 83%, O 17%"}, {"frequency_cm-1": 161, "symmetry": "Bg", "area_percent_of_strongest": 8, "kinetic_energy_and_motion": "Nd 95%"}, {"frequency_cm-1": 211, "symmetry": "Bg", "area_percent_of_strongest": 42, "kinetic_energy_and_motion": "O 90%"}, {"frequency_cm-1": 233, "symmetry": "Ag", "area_percent_of_strongest": 21, "kinetic_energy_and_motion": "O 80%, Nd 20%"}, {"frequency_cm-1": 267, "symmetry": "Bg", "area_percent_of_strongest": 32, "kinetic_energy_and_motion": "O 98%"}, {"frequency_cm-1": 288, "symmetry": "Ag", "area_percent_of_strongest": 11, "kinetic_energy_and_motion": "O 96%"}, {"frequency_cm-1": 315, "symmetry": "Ag", "area_percent_of_strongest": 19, "kinetic_energy_and_motion": "O 98%"}, {"frequency_cm-1": 326, "symmetry": "Bg", "area_percent_of_strongest": 5, "kinetic_energy_and_motion": "O 94%"}, {"frequency_cm-1": 370, "symmetry": "Ag", "area_percent_of_strongest": 25, "kinetic_energy_and_motion": "O 98%"}, {"frequency_cm-1": 372, "symmetry": "Bg", "area_percent_of_strongest": 21, "kinetic_energy_and_motion": "O 96%"}, {"frequency_cm-1": 426, "symmetry": "Ag", "area_percent_of_strongest": 26, "kinetic_energy_and_motion": "O 100%"}, {"frequency_cm-1": 438, "symmetry": "Ag", "area_percent_of_strongest": 34, "kinetic_energy_and_motion": "O 100%"}, {"frequency_cm-1": 440, "symmetry": "Bg", "area_percent_of_strongest": 8, "kinetic_energy_and_motion": "O 99%"}, {"frequency_cm-1": 466, "symmetry": "Bg", "area_percent_of_strongest": 10, "kinetic_energy_and_motion": "O 100%; stretches Sn–O and Mg–O"}, {"frequency_cm-1": 478, "symmetry": "Ag", "area_percent_of_strongest": 10, "kinetic_energy_and_motion": "O 100%; stretches Sn–O"}, {"frequency_cm-1": 484, "symmetry": "Ag", "area_percent_of_strongest": 15, "kinetic_energy_and_motion": "O 100%; stretches Sn–O"}, {"frequency_cm-1": 518, "symmetry": "Bg", "area_percent_of_strongest": 2, "kinetic_energy_and_motion": "O 100%"}, {"frequency_cm-1": 600, "symmetry": "Bg", "area_percent_of_strongest": "<1", "kinetic_energy_and_motion": "O 98%; stretches Sn–O and Mg–O"}, {"frequency_cm-1": 645, "symmetry": "Bg", "area_percent_of_strongest": "<1", "kinetic_energy_and_motion": "O 100%; stretches Sn–O"}, {"frequency_cm-1": 652, "symmetry": "Ag", "area_percent_of_strongest": 100, "kinetic_energy_and_motion": "O 100%; stretches Sn–O"}], "optical_modes_by_where_symmetry_allows_them": {"Raman": "12Ag + 12Bg", "infrared": "17Au + 16Bu"}, "mean_electronic_permittivity": 4.11}, "ground_state": {"method": "r²SCAN", "program": "our DFT code", "energy_above_hull_meV_per_atom": 0, "magnetic_order_without_4f_moments": "none"}, "notes_on_the_results": {"notes": ["In the vibration at 652 cm⁻¹, with the largest move of an atom taken as 0.1 Å, the first-order changes of length include +0.10 Å for Sn–O (2.06 to 2.07 Å long), −0.09 Å for Mg–O (2.08 to 2.10 Å long) and −0.04 to +0.01 Å for Nd–O (2.35 to 2.81 Å long, and changing most at 2.38).", "For the three strongest lines, the sites with at least 15% of the kinetic energy are: O1 (34%), O2 (34%) and O3 (33%) in the Ag line at 652 cm⁻¹; O1 (45%) and O2 (45%) in the Bg line at 211 cm⁻¹; O1 (53%), O3 (27%) and O2 (20%) in the Ag line at 438 cm⁻¹. An element's sites are numbered in the structure's order.", "A separate calculation of its harmonic spectrum, by frozen waves, found no imaginary mode at its own wavevectors."]}, "run_times": {"this_property": ["Our DFT code, r²SCAN DFPT Γ-point phonons, permittivity and Born charges with their ground state (20 atoms, 36 k-points, 144-point k-mesh for the field's response in a reduced basis): 9.2 min on 16 vCPUs (AMD EPYC).", "Our DFT code, r²SCAN DFPT Raman tensors and χ⁽²⁾ with their ground state (20 atoms, 18 k-points, 144-point k-mesh for the field's response in a reduced basis): 23 min on 16 vCPUs (Intel Xeon).", "Together these used 8.6 vCPU-hours."]}}